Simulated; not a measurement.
{"formula": "Bi2W2O9", "space_group": "Pbcn", "property": "vacancy", "of": {"defect": "Bi vacancy", "charge": 0}, "method": {"name": "r²SCAN supercell, relaxed in a fixed cell", "program": "dft", "known_error": "In 25 pure metals the vacancy's energy was 0.3 eV from the measured one on average and up to 1.1 eV off, and five vacancies other than O's in compounds with a gap were 0.2 to 1.1 eV too low; no alloy or metallic compound was checked, and of magnetic compounds only two oxides, whose O vacancies were 0.3 and 0.9 eV too high."}, "notes": ["It is in a supercell of 208 atoms that repeats every 10.9 Å.", "In the compound the chemical potential of Bi is at most its element's, and wherever it is lower, the vacancy costs less by as much.", "Only the neutral defect was calculated, though in a crystal with a gap a charged one may cost less.", "The values leave out spin–orbit coupling."], "values": {"formation_energy_with_its_atom_put_in_its_element_eV": 6.48, "the_same_with_no_atom_moved_eV": 9.0, "element_as": "rhombohedral Bi (space group R-3m)", "change_of_net_moment_muB": 1.0}, "structure": {"cell": {"a": 23.836, "b": 5.436, "c": 5.458}, "sites": [["Bi", "8d", 0.1963, 0.2282, 0.1342], ["W", "8d", 0.0764, 0.2543, 0.6666], ["O", "4c", 0, 0.6911, 0.25], ["O", "8d", 0.0655, 0.0424, 0.4254], ["O", "8d", 0.0879, 0.4694, 0.9937], ["O", "8d", 0.1515, 0.1809, 0.7268], ["O", "8d", 0.2498, 0.012, 0.4141]], "relaxed_in": "r²SCAN", "starting_structure": "a measured one from the Crystallography Open Database"}, "ground_state": {"method": "r²SCAN", "program": "dft", "energy_above_hull_meV_per_atom": 0, "magnetic_order": "none"}, "notes_on_the_results": {"notes": ["A magnetic order or a slight distortion makes its Bi atoms unlike, and this is the cheapest that was calculated.", "Relaxing moves the nearest atoms: 6 O by between 0.64 Å inwards and 0.30 Å outwards. That counts only the distance from the site, and the whole move is up to 1.38 Å. The distances that shorten by 0.4 Å or more, to under 3.6 Å, are 1 O–O from 2.72 to 1.31 Å, 1 Bi–O from 4.49 to 3.24 Å, 1 Bi–O from 4.38 to 3.34 Å, 1 O–O from 3.76 to 2.95 Å and 1 O–O from 3.76 to 3.15 Å.", "The crystal's gap in r²SCAN is 2.82 eV, and the vacancy leaves 1.0 electrons in it, about 0.4 eV above the valence band, and 1.0 electrons in it, about 0.7 eV above the valence band, and 1.0 empty states in it, about 1.8 eV above the valence band.", "A learned potential (PET-OMat) gave DFT its first guesses, and found no other low minimum by pushing the atoms around this vacancy. 16 further starting structures for DFT had a new bond between two of the vacancy's anions, or one anion moved into the empty site. One of the first kind gave the lowest form. Also relaxed: another Bi from a starting structure with bonded anions, at the same energy (its largest move is O's 1.38 Å, its shortest new contact is O–O at 1.31 Å and its highest filled level lies about 0.7 eV above the valence band); Bi from a starting structure with bonded anions, 0.03 eV higher (its largest move is O's 1.48 Å, its shortest new contact is O–O at 1.31 Å and its highest filled level lies about 0.5 eV above the valence band); another Bi from a starting structure with bonded anions, 0.03 eV higher (its largest move is O's 1.48 Å, its shortest new contact is O–O at 1.31 Å and its highest filled level lies about 0.5 eV above the valence band); Bi from a starting structure with bonded anions, 0.23 eV higher; another Bi from a starting structure with bonded anions, 0.23 eV higher; Bi from a starting structure with an anion in the empty site, 0.25 eV higher; another Bi from a starting structure with an anion in the empty site, 0.25 eV higher; Bi from a starting structure with an anion in the empty site, 0.29 eV higher; another Bi from a starting structure with an anion in the empty site, 0.29 eV higher; Bi from a starting structure with bonded anions, 0.39 eV higher; another Bi from a starting structure with bonded anions, 0.39 eV higher; Bi from a starting structure with an anion in the empty site, 1.01 eV higher; and 3 more.", "The remaining notes are on the crystal's structure and ground state.", "The crystal's relaxation began in space group Pna2_1 with 52 atoms in the primitive cell, and ended within 0.03 Å of the higher symmetry of space group Pbcn.", "Without spin–orbit coupling, a wide gap in r²SCAN of an oxide of Bi is typically within about 10% of the measured edge of absorption."]}, "run_times": {"this_property": ["Choice of a supercell: 2 s on 16 vCPUs (AMD EPYC).", "The learned potential PET-OMat, relaxations of a supercell with a vacancy (207 atoms, 2 defect positions): 19 min on 16 vCPUs (AMD EPYC).", "r²SCAN relaxation in a fixed cell, 41 runs (3 k-points): from 2.7 min (207 atoms, spin-polarised, 9 steps) to 31 min (207 atoms, spin-polarised, 17 steps) on 16 vCPUs, summing to 6.4 h.", "r²SCAN single point, 48 runs: from 37 s (52 atoms, 48 k-points) to 18 min (207 atoms, 12 k-points, spin-polarised) on 16 vCPUs, summing to 3.9 h.", "r²SCAN single point (52 atoms, 12 k-points): 56 s on 4 vCPUs (Intel Xeon).", "Together these used 171 vCPU-hours.", "Its runs, timed or not, include those on the perfect crystal, but not any shared ones behind its element's energy."]}}